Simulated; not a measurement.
{"title": "The resistivity that dilute Be adds to Cu", "method": "Plane-wave PAW DFT in our DFT code, at 570 eV with a Fermi–Dirac smearing of 0.1 eV. In a small cell of 64 sites, r²SCAN relaxed each defect from one or more shaken starts with no symmetry, and the lowest end was searched for lower electronic and magnetic states in each functional but LAK, which is run without spin, and only where r²SCAN finds no moment. A moment that gains under 0.01 eV is dropped. That form, and up to two within 0.2 eV of it, were then relaxed with their symmetry held in a large cell of 216 sites at the crystal's own lattice, which chose between them. The resistivity is that of a lone defect in the infinite metal, to all orders in the large cell's self-consistent potential (on 4×4×4 k-points), and is averaged over its equivalent sites and orientations. One at.% is one defect for each 100 of the crystal's atoms. PBEsol, RPBE and LAK take the same structure, scaled to their own volume of the crystal. It's the cold, dilute limit, with no phonons, clusters or Kondo effect, and with no spin–orbit coupling unless that is named.", "our tests": "In our r²SCAN tests on about ten symmetric defects in six good metals, a denser mesh or a smearing of 0.04 eV changed the resistivity by at most 2%, and a cell of half the size by at most 4% (or 5% for one very weak scatterer). On 28 impurities' places, about twice as many fresh starts of the same kinds found nothing lower by more than about 0.01 eV, but other kinds of start often did. The functionals' spread is no bound on the error. Where H, B, C, N, O, F, P, S, Cl or Ar stands for a host atom, it was also searched from farther off that site. That found a lower form or pair at about one site in five, as their records say. Other guests had that search only in a few roomy hosts. About 600 of the searched sites also had a wider search in VASP, which led to a still lower form or pair at about 4% of them, so some of the rest probably have one too.", "lab check": "This method passed its lab check on elemental metals. The main method differed from the measured residual resistivities of 67 solutes and vacancies, in 12 elemental metals, by 30% on average, where our limit for passing is 35%. The 6 vacancies were off by a factor of 1.6 on average (5 too high), and the 12 solutes in cobalt by a factor of 1.6 on average (11 too low). The worst was a magnetic solute, too low by a factor of 4.9 in r²SCAN, but within a quarter in three other functionals. The main method differed from 6 less certain values, among them Ru's only two, by a factor of 2.3 on average. We found no measurement for Rh, Ir or a compound.", "host": {"formula": "Cu", "structure": "fcc", "space group": "Fm-3m (225)", "a, b and c in r²SCAN, Å": [3.576, 3.576, 3.576]}, "defects": [{"defect": "Be on the Cu site", "the added resistivity in the dilute limit, in µΩ·cm per at.%, as a mean over directions": {"r²SCAN": 0.568, "PBEsol": 0.563, "RPBE": 0.577, "LAK": 0.621}, "the methods' range, as % of their mean": 10, "that resistivity from the small cell, in r²SCAN": {"relaxed": 0.562, "with the host's atoms left on their sites": 0.493}, "the relaxed defect, in r²SCAN": {"nearest atoms' distances from it, Å (and those of their sites in the perfect crystal)": ["12 Cu at 2.49 (2.53)"], "largest move of a host atom, Å": 0.04, "swelling of the crystal at a fixed number of sites, Å³, from the stress": -3.0, "Bader charge, e": 1.26}, "search": {"starts": 1}}], "series": ["The resistivity of Be in place of an atom in conductors for wiring", "The resistivity of foreign atoms on the Cu site of Cu"], "structures, in r²SCAN": {"crystal": {"primitive vectors, Å": [[0.0, 1.7879, 1.7879], [1.7879, 0.0, 1.7879], [1.7879, 1.7879, 0.0]], "atoms, Å": ["Cu 0 0 0"], "supercell, in primitive vectors": [[6, 0, 0], [0, 6, 0], [0, 0, 6]]}, "Be on the Cu site": {"place in the crystal, Å": [0.0, 0.0, 0.0], "nearest atoms, from there": ["Be 0 0 0", "Cu 1.763 1.763 0", "Cu -1.763 -1.763 0", "Cu 1.763 0 1.763", "Cu 0 -1.763 1.763", "Cu -1.763 0 -1.763", "Cu 0 1.763 -1.763", "Cu 0 1.763 1.763", "Cu -1.763 0 1.763", "Cu -1.763 1.763 0", "Cu 0 -1.763 -1.763", "Cu 1.763 0 -1.763", "Cu 1.763 -1.763 0", "Cu 0 0 3.579", "Cu 0 3.579 0", "Cu -3.579 0 0", "Cu 3.579 0 0", "Cu 0 -3.579 0", "Cu 0 0 -3.579"]}}, "run_times": ["r²SCAN relaxation of the perfect crystal in our DFT code (1 atoms): 4 s on 8 vCPUs (AMD EPYC).", "r²SCAN relaxations from several starts, without symmetry, in our DFT code (64 atoms): 570 s on 16 vCPUs (AMD EPYC).", "r²SCAN search for lower electronic states in our DFT code (64 atoms): 425 s on 16 vCPUs (Intel Xeon 6975P-C).", "PBEsol stresses of the perfect crystal, for its volume, in our DFT code (1 atoms): 5 s on 8 vCPUs (AMD EPYC).", "PBEsol search for lower electronic states in our DFT code (64 atoms): 129 s on 16 vCPUs (Intel Xeon).", "RPBE stresses of the perfect crystal, for its volume, in our DFT code (1 atoms): 6 s on 8 vCPUs (AMD EPYC).", "RPBE search for lower electronic states in our DFT code (64 atoms): 136 s on 16 vCPUs (Intel Xeon).", "r²SCAN relaxation in our DFT code (216 atoms): 137 s on 16 vCPUs (Intel Xeon Platinum 8488C).", "r²SCAN residual resistivity in our DFT code, 3 runs (64 to 216 atoms): 66 to 549 s each on 16 vCPUs (AMD EPYC 9755, Intel Xeon, Intel Xeon Platinum 8488C).", "PBEsol residual resistivity in our DFT code (216 atoms): 542 s on 16 vCPUs (AMD EPYC 9755).", "RPBE residual resistivity in our DFT code (216 atoms): 583 s on 16 vCPUs (Intel Xeon).", "LAK stresses of the perfect crystal, for its volume, in our DFT code (1 atoms): 6 s on 8 vCPUs (AMD EPYC).", "LAK residual resistivity in our DFT code (216 atoms): 920 s on 16 vCPUs (Intel Xeon Platinum 8259CL).", "r²SCAN single point on the perfect supercell in our DFT code, 2 runs (64 to 216 atoms): 12 to 35 s each on 16 vCPUs (AMD EPYC).", "PBEsol single point on the perfect supercell in our DFT code (216 atoms): 30 s on 16 vCPUs (AMD EPYC).", "RPBE single point on the perfect supercell in our DFT code (216 atoms): 32 s on 16 vCPUs (AMD EPYC).", "r²SCAN stresses of the perfect crystal, for its volume, in our DFT code (1 atoms): 7 s on 8 vCPUs (AMD EPYC)."]}